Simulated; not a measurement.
{"formula": "C16H13NO4", "space_group": "P-1", "property": "Bader charges", "method": {"name": "r²SCAN+rVV10, with Bader's analysis of the density", "program": "our DFT code", "known_error": "In our tests on over 100 crystals, our DFT code's and VASP's mean charges of an element differed by 0.01 e in the median, and by about 0.3 e at most, in perchlorates, where our DFT code's match a calculation with all the electrons."}, "notes": ["Sites are numbered by element in the order of the structure's list, and are given only where an element's atoms differ by 0.05 e or more.", "A Bader charge is not an oxidation state: in a salt it's usually smaller, and in an alloy it also counts how the atoms share the space.", "Our own script averages the atoms' charges, and gives any maximum of the density on a bond between two like atoms of a non-metal or metalloid to those atoms."], "caution": "The crystal's structure or ground state is in some doubt; see the notes after the results.", "values": {"mean_charges_e": {"C": 0.12, "H": 0.08, "O": -0.83, "N": 0.37}, "charges_of_unlike_sites_e": {"C1": -0.05, "C2": 0.02, "C3": 0.02, "C4": -0.02, "C5": 0.53, "C6": 0.01, "C7": 1.0, "C8": 0.42, "C9": 0.01, "C10": 0.21, "C11": -0.04, "C12": -0.03, "C13": -0.05, "C14": -0.03, "C15": -0.02, "C16": -0.03, "H1": 0.07, "H2": 0.1, "H3": 0.07, "H4": 0.12, "H5": 0.06, "H6": 0.07, "H7": 0.08, "H8": 0.11, "H9": 0.05, "H10": 0.05, "H11": 0.07, "H12": 0.07, "H13": 0.06, "O1": -1.16, "O2": -1.17, "O3": -0.49, "O4": -0.51}, "mean_basin_volumes_Å3": {"C": 10.1, "H": 6.1, "O": 15.4, "N": 7.1}}, "structure": {"cell": {"a": 8.189, "b": 8.58, "c": 9.185, "alpha": 95.38, "beta": 98.32, "gamma": 101.57}, "sites": [["C", "2i", 0.0219, 0.4452, 0.294], ["C", "2i", 0.0245, 0.5996, 0.2529], ["C", "2i", 0.0765, 0.3019, 0.6807], ["C", "2i", 0.1204, 0.3474, 0.2378], ["C", "2i", 0.12, 0.168, 0.7256], ["C", "2i", 0.1311, 0.6532, 0.153], ["C", "2i", 0.1843, 0.059, 0.6223], ["C", "2i", 0.1858, 0.0227, 0.9257], ["C", "2i", 0.2241, 0.3999, 0.1371], ["C", "2i", 0.2263, 0.5526, 0.0978], ["C", "2i", 0.3082, 0.1248, 0.5301], ["C", "2i", 0.3143, 0.032, 0.3981], ["C", "2i", 0.426, 0.2697, 0.5757], ["C", "2i", 0.4331, 0.0852, 0.3108], ["C", "2i", 0.4495, 0.7704, 0.6432], ["C", "2i", 0.4518, 0.6797, 0.5103], ["H", "2i", 0.0598, 0.5995, 0.629], ["H", "2i", 0.1157, 0.23, 0.2735], ["H", "2i", 0.1174, 0.336, 0.579], ["H", "2i", 0.1386, 0.7704, 0.1176], ["H", "2i", 0.1644, 1.0315, 0.0401], ["H", "2i", 0.1546, 0.8979, 0.8761], ["H", "2i", 0.2249, 0.918, 0.3675], ["H", "2i", 0.3037, 0.3276, 0.0925], ["H", "2i", 0.318, 0.0753, 0.9223], ["H", "2i", 0.3589, 0.5688, 0.4732], ["H", "2i", 0.3561, 0.73, 0.7114], ["H", "2i", 0.4239, 0.3409, 0.6792], ["H", "2i", 0.4371, 0.0135, 0.2081], ["O", "2i", 0.0764, 0.1127, 0.8507], ["O", "2i", 0.1278, 0.9142, 0.6148], ["O", "2i", 0.3652, 0.5108, 0.9016], ["O", "2i", 0.3851, 0.7561, -0.0032], ["N", "2i", 0.3333, 0.6104, 0.9915]], "relaxed_in": "r²SCAN+rVV10", "starting_structure": "a measured one from the Crystallography Open Database"}, "ground_state": {"method": "r²SCAN+rVV10", "program": "our DFT code", "energy_above_hull_meV_per_atom": 333, "magnetic_order": "none"}, "notes_on_the_results": {"notes": ["The remaining notes are on the crystal's structure and ground state.", "Its volume ends 8% smaller than in the measured structure from which it began. The calculation leaves out thermal and zero-point expansion.", "In our tests on crystals of molecules, so narrow a gap in r²SCAN+rVV10 was typically 25 to 40% narrower than HSE06's, which may itself be too narrow."]}, "run_times": {"this_property": ["Our DFT code, r²SCAN+rVV10 single point with Bader charges (68 atoms, 75 k-points): 63 s on 16 vCPUs (Intel Xeon)."]}}